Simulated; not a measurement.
{"formula": "VCrNiPt", "space_group": "Pmmm", "property": "magnetocrystalline anisotropy and orbital moments", "method": {"name": "r²SCAN with spin–orbit coupling, in the projected form, by second variation, summed by tetrahedra", "program": "dft", "known_error": "On 20 ferromagnetic metals in our tests, given their measured structures and orders, it had the measured easy direction for 16 and the anisotropy constant within a factor of two for 10, but another order can reverse its sign. r²SCAN has no unique form for spins that can tilt. On 60 random magnets with small cells, in the DFT code but with smearing, older PAW data and coarser k-meshes, the spin–orbit part in its multicollinear form, which we trust less, differed from the projected form's by a median of 21%, and had the other sign for 6. In the projected form, second variation came within 10% of self-consistent runs for 56 of the 58 of those that had both."}, "notes": ["In the calculated order, spins are opposed in all of the Cr–V pairs at 2.62 Å and in none of the Cr–Cr pairs at 3.69 Å. The real crystal's pattern can be another.", "The anisotropy field is 2K/M, the magnetic hardness is √(K/μ₀M²), and the bound on the energy product is for a coercivity as large as that field.", "With so heavy an element, second variation can be a third off a self-consistent result.", "The anisotropy is for 0 K, and includes the dipolar energy. We haven't tested the orbital moments against measurements.", "The remaining notes are on the crystal's structure and ground state.", "r²SCAN puts the magnetic metals Cr, Fe and Co too low in energy beside many of their compounds, so one that has been made can seem unstable, most of all where that element is among its competing phases.", "r²SCAN can give a metal moments that are too large, or that the real one lacks, and can choose the wrong order."], "structure": {"cell": {"a": 3.687, "b": 3.721, "c": 3.801}, "sites": [["V", "1a", 0, 0, 0], ["Cr", "1f", 0.5, 0.5, 0], ["Ni", "1g", 0, 0.5, 0.5], ["Pt", "1d", 0.5, 0, 0.5]], "relaxed_in": "r²SCAN", "starting_structure": "a calculated one from the Alexandria database"}, "values": {"anisotropy_constant_MJ_per_m3": 7.3, "anisotropy_energy_meV_per_magnetic_atom": 1.2, "easy_axis": "a", "direction_is_clear_of_the_k_point_error": true, "anisotropy_field_T": 56, "magnetic_hardness_parameter": 9.25, "bound_on_the_energy_product_kJ_per_m3": 21, "spin_magnetisation_T": 0.33, "orbital_moments_μB": {"spins along a": {"V": 0.004, "Cr": 0.037, "Ni": 0.007, "Pt": -0.006}, "spins along c": {"V": -0.009, "Cr": -0.001, "Ni": -0.008, "Pt": 0.018}}}, "ground_state": {"method": "r²SCAN", "program": "dft", "energy_above_hull_meV_per_atom": 52, "magnetic_order": "ferrimagnetic"}, "notes_on_the_results": {"notes": ["Spin–orbit coupling is added to the collinear state by second variation. In r²SCAN the spin moments within atomic spheres are V −1.37, Cr 2.65, Ni 0.14, Pt 0.06 μB. The magnetic atoms are taken to be those of V and Cr.", "The easiest direction is a. Spins along c cost 1.19 meV per magnetic atom more, and along b, the hardest, 1.21. The barrier between the first two is K = 7.30 MJ/m³, to within about 0.30 from the k-points and how they are summed.", "In meV per magnetic atom, the energy along c less that along a is made of +1.20 from spin–orbit coupling in second variation with smearing, +0.01 from removing the smearing and −0.03 from the dipolar fields between the atoms (without a sample's shape). Half the change in each element's spin–orbit energy is V −0.03, Cr −0.12, Ni +0.04, Pt +1.33. That splits what two elements cause together equally between them, and would add up to the first part if second order were exact.", "Orbital moments are means over a site's atoms, projected on orthogonalised (Löwdin) atomic orbitals, in second variation, and positive where parallel to the atom's spin.", "The dipolar part is summed over the spin density of the run without spin–orbit coupling. It leaves out each atom's field on itself, taking an atom to be all the points that lie nearest to it.", "In its projected form, r²SCAN sees the spin density only along the direction that is being tested, so a tilt of the spins away from that direction has no exchange field.", "The finest k-mesh has 5,488 points. The directions' energies are summed on it by tetrahedra, which have no smearing but converge more slowly with the k-mesh. The density, the spin and orbital moments and the elements' shares have a Gaussian smearing of 0.1 eV. The PAW data and the cutoff, of 627 eV, are the defaults of the DFT code."]}, "run_times": {"this_property": ["r²SCAN single point (4 atoms, 686 k-points, spin-polarised): 18 s on 4 vCPUs (Intel Xeon).", "NumPy and SciPy, dipolar sum over the spin density: 2 s on 4 vCPUs (Intel Xeon).", "r²SCAN single point with force-theorem magnetic anisotropy, continued from the converged state (4 atoms, 686 k-points, 5,488-point k-mesh for the non-self-consistent bands, spin-polarised): 2.3 min on 4 vCPUs (Intel Xeon).", "Together these used 11 vCPU-minutes."]}}